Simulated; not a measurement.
{"step": "Si3H8* → SiH3SiHSiH3* + H*", "covered_by": "CO*, 4 in the cell, or 3.0 a nm²", "face": "Mo₃Si(110)", "about": "Part of a network of reactions for the thermal atomic layer deposition of Mo3Si on itself. The slab was cut from the crystal at rev-vdW-DF2's lattice (a = 4.891 Å), and is 6.7 Å thick, with its lowest 44% of atoms held and Si outermost. In rev-vdW-DF2 it had the lowest surface energy of 15 endings of 5 low-index faces that aren't polar, each in its smallest cell, at chemical potentials midway between those of the film's equilibria with its two neighbouring solids. In rev-vdW-DF2's tests of this slab with Cl, CO and an adatom, a finer k-mesh than the energies' moved an energy of adsorption by up to 0.008 eV (0.5%), a wider cell (where the site was the same) by 0.005 eV (0.3%), and more held layers by 0.05 eV (3.1%), where the percentages are of those energies' mean size.", "method": "Plane-wave PAW DFT in our DFT code. rev-vdW-DF2 made the structures and vibrations, from starts that learned potentials proposed, and r²SCAN+rVV10, optB88-vdW and RPBE are single points on those structures. optB88-vdW is close kin to rev-vdW-DF2, so their agreement shows little. RPBE has no dispersion, so it binds large fragments too weakly, to the slab and to each other. A star marks what is adsorbed. Energies are electronic, with no zero-point energy unless they say so. PET-MAD ran with D3 dispersion. The slab is Mo48Si24, with its lowest 32 atoms held, in a cell of 1.35 nm² by 25 Å, with a dipole correction. Its k-mesh is 2×2 shifted for structures and 3×3 shifted for energies, which are extrapolated from a Gaussian smearing of 0.2 eV. Each energy had a search for lower electronic states. rev-vdW-DF2's also tested for a magnet, and the other methods have spin only where it found one. In a bond or a structure the slab's atoms are marked (s) and the layer's (l), and z is from the slab's highest atom under the layer alone. Atoms count as bonded within 1.22 times the sum of their covalent radii plus 0.1 Å, and hollows of different stacking aren't told apart. Wavenumbers are with the slab held still, so by the reduced mass the stretch of a bond to one of its atoms is too low, by up to about half where that atom is much the lighter. The layer is held still too, so the stretch of a heavy atom's bond to one of its light atoms can be several times too low. The layer's copies are spectators, and whatever the equation names is added to them. Every structure has that same count, which stay whole on the slab but are arranged anew, and its energy is taken against the layer alone, as its own search arranged it, which needn't be the lowest way. What is added can squeeze the spectators into the rest of a small cell, which can cost more than on a wide face at this coverage. Only a metal atom that is added, bare or in a complex, may bond to spectators, and not if one of its ligands is their like. Any other bond to one counts as another species, and so as another step. Whether such a layer would form, or last at a process's temperature, isn't tested here. Each reactant and product is at its lowest found, in a cell of its own with the whole layer. But Si3H8* was sought by landing the free molecule, so a lower form may lie behind a barrier. A path may pass through such a form, and the values still count from the given one.", "the_layer_alone_in_rev-vdW-DF2": {"copies_by_their_bonds": {"C to 1 Mo": 4}}, "search": "The learned potential PET-MAD began 18 scans and 40 guesses with the bonds half made, tried tops in 96 further arrangements of the spectators, and refined the lowest. DFT tried 3 of its lowest paths, and a lower one may exist. Moves between sites, of the spectators too, are taken to be faster than the step.", "known_errors": ["Against 15 barriers of small molecules on Ru, Rh, Ir and NiAl, derived from measurements (three are those of functionals that match molecular beams, one of them RPBE), the mean absolute error was 0.41 eV (46% of the mean size) in rev-vdW-DF2, 0.50 (55%) in r²SCAN+rVV10, 0.35 (39%) in optB88-vdW and 0.16 (18%) in RPBE. On average rev-vdW-DF2 put the 7 from the gas 0.56 eV (77%) too low, the 5 splittings on the surface 0.29 eV (31%) too low and the 3 recombinations 0.28 eV (22%) too high. In rev-vdW-DF2, 29 differences between them of over 0.2 eV (0.87 on average) were 58% off, and 86% had the right sign. So rev-vdW-DF2 missed our pass mark (0.2 eV and 25%, with differences under 50% off and 85% right in sign). RPBE met it. Trends between faces are barely tested. No measured case had a halogen, a precursor or a large ligand, or was on Mo or a silicide.", "That check is of clean faces. Among spectators only two values were checked, water's binding among O on Ru and CO's barrier to burning among O on Rh (with 0.44 of a layer, against the measured 0.5), and the mean absolute error was 0.18 eV (20% of the mean size) in rev-vdW-DF2, 0.33 (37%) in r²SCAN+rVV10, 0.18 (21%) in optB88-vdW and 0.27 (30%) in RPBE. These are too few for a pass.", "A lower arrangement may exist. A fragment that is no step's reactant has seldom had such a start.", "Of 161 random states and tops on covered faces, a search twice as long from another seed found one lower by over 0.1 eV for 29 (18%), by 1.12 eV at most, and only a higher one for 25. It found one for 1 of the 2 that had none.", "In 14 random cases with no spin in the narrower cells, VASP's r²SCAN+rVV10 gave the saddles' heights over their two ends within 0.008 eV of this program's on average (1.0% of their mean size), and 0.04 eV at worst."], "outcome": "The top is a saddle that was converged on DFT's forces, with a negative curvature along its mode. DFT relaxations from its two sides gave the structures before and after it. Those could stop at 0.05 eV/Å, so either may be a shelf and no true minimum.", "top_above_the_reactants_eV": {"covered": {"rev-vdW-DF2": 0.49, "r²SCAN+rVV10": 0.43, "optB88-vdW": 0.54, "RPBE": 0.53, "range": "0.11 eV, 22% of their mean size (0.11 eV without RPBE)"}, "clean": {"rev-vdW-DF2": 0.43, "r²SCAN+rVV10": 0.39, "optB88-vdW": 0.49, "RPBE": 0.53}}, "top_above_the_free_molecule_eV": {"covered": {"rev-vdW-DF2": -1.69, "r²SCAN+rVV10": -1.83, "optB88-vdW": -1.44, "RPBE": -0.32, "range": "1.51 eV, 114% of their mean size (0.39 eV without RPBE)", "signs": "agree"}, "clean": {"rev-vdW-DF2": -1.73, "r²SCAN+rVV10": -1.87, "optB88-vdW": -1.46, "RPBE": -0.42}}, "top_above_the_products_eV": {"covered": {"rev-vdW-DF2": 0.7, "r²SCAN+rVV10": 0.74, "optB88-vdW": 0.67, "RPBE": 0.87, "range": "0.20 eV, 27% of their mean size (0.07 eV without RPBE)"}, "clean": {"rev-vdW-DF2": 0.62, "r²SCAN+rVV10": 0.67, "optB88-vdW": 0.59, "RPBE": 0.8}}, "reaction_energy_eV": {"covered": {"rev-vdW-DF2": -0.21, "r²SCAN+rVV10": -0.31, "optB88-vdW": -0.12, "RPBE": -0.34, "range": "0.22 eV, 90% of their mean size (0.19 eV without RPBE)", "signs": "agree"}, "clean": {"rev-vdW-DF2": -0.19, "r²SCAN+rVV10": -0.28, "optB88-vdW": -0.1, "RPBE": -0.27}}, "rise_of_the_top_from_the_clean_face_eV": {"rev-vdW-DF2": 0.04, "r²SCAN+rVV10": 0.04, "optB88-vdW": 0.02, "RPBE": 0.1, "range": "0.08 eV, of values near zero (0.02 eV without RPBE)", "signs": "too near zero to tell"}, "entrance": "PET-MAD pressed the molecule through the layer onto the slab and lifted it off in several ways, and DFT relaxed only the highest point of the lowest one or two, with the height of its centre held and springs that keep its bonds from stretching far, which can raise it. A point whose layer then moved by over 0.8 Å is passed over, so the easiest way in may be lower. It lay 3.7 Å from the slab, and at -0.15 eV against the free molecule in rev-vdW-DF2. So no clear barrier over the gas was seen, but the potential may hide one further in.", "rates": {"about": "By transition-state theory, at kT/h over the highest in free energy of the top and the two sides, with no tunnelling, diffusion or count of equivalent paths. Where two fragments meet, a constant is per site, and is to be multiplied by both coverages. The adsorbate's atoms vibrate harmonically on a rigid slab, with imaginary modes and those under 50 cm⁻¹ raised to that, which understates the entropy of what is loosely bound. They leave out the layer's own vibrations and the entropy of its arrangements.", "°C": [200, 300, 400], "forward": {"rev-vdW-DF2_zero_point_change_to_the_top_eV": -0.06, "rev-vdW-DF2_prefactor_over_the_top_at_300_°C_per_s": "8.7e+12", "log10_rate_constant_per_s": {"rev-vdW-DF2": [8.3, 9.2, 9.8], "r²SCAN+rVV10": [8.9, 9.7, 10.2], "optB88-vdW": [7.8, 8.7, 9.4], "RPBE": [7.9, 8.8, 9.5], "range": [1.1, 1.0, 0.8], "range_without_RPBE": [1.1, 1.0, 0.8]}}, "backward": {"rev-vdW-DF2_zero_point_change_to_the_top_eV": -0.07, "rev-vdW-DF2_prefactor_over_the_top_at_300_°C_per_s": "4.4e+12", "log10_rate_constant_per_s": {"rev-vdW-DF2": [5.9, 7.1, 8.0], "r²SCAN+rVV10": [5.4, 6.7, 7.7], "optB88-vdW": [6.2, 7.4, 8.3], "RPBE": [4.0, 5.6, 6.7], "range": [2.2, 1.8, 1.6], "range_without_RPBE": [0.8, 0.7, 0.6]}}, "from_the_gas": {"about": "Of an ideal gas that is trapped at every collision, and then either leaves or takes this step, on 15 sites a nm². It assumes a free way to where the path begins, which may be a ready hole in the layer, so the real chance may be orders of magnitude lower.", "collisions_per_site_and_s_at_10_Pa": [8400.0, 7600.0, 7000.0], "log10_chance_per_collision_if_the_way_in_is_free": {"rev-vdW-DF2": [0.0, 0.0, 0.0], "r²SCAN+rVV10": [0.0, 0.0, 0.0], "optB88-vdW": [0.0, 0.0, 0.0], "RPBE": [-2.5, -3.1, -3.5], "range": [2.5, 3.1, 3.5], "range_without_RPBE": [0.0, 0.0, 0.0]}}}, "in_rev-vdW-DF2": {"apart": {"Si3H8*": "Si to 1 Mo; H to 1 Mo (×3); Si to 2 Mo and 2 Si", "H*": "H to 3 Mo", "SiH3SiHSiH3*": "Si to 2 Mo and 1 Si; H to 1 Mo (×2); Si to 2 Mo and 2 Si"}, "along_the_path": {"before": {"eV_against_the_top_on_the_structures_mesh": -0.06, "parting_Si5–H7_Å": 1.73, "bonded": "Si to 1 Mo; H to 1 Mo (×3); Si to 1 Mo and 1 Si (×2)"}, "top": {"eV_against_the_top_on_the_structures_mesh": 0.0, "parting_Si5–H7_Å": 2.11, "bonded": "Si to 1 Mo; H to 1 Mo (×3); Si to 1 Mo and 1 Si (×2)"}, "after": {"eV_against_the_top_on_the_structures_mesh": -0.01, "parting_Si5–H7_Å": 2.4, "bonded": "Si to 1 Mo; H to 1 Mo (×2); Si to 1 Mo and 1 Si (×2); H to 1 Mo and 1 Si"}}, "at_the_top": {"bonds_to_the_slab_Å": {"Si1–Mo(s)": [2.96], "H3–Mo(s)": [1.88], "Si5–Si(s)": [2.4], "Si5–Mo(s)": [2.57], "H7–Mo(s)": [1.79], "Si8–Si(s)": [2.39], "Si8–Mo(s)": [2.64], "H9–Mo(s)": [1.8]}, "own_bonds_Å": {"Si1–H2": 1.5, "Si1–H3": 1.61, "Si1–H4": 1.5, "Si1–Si5": 2.32, "Si5–H6": 1.5, "Si5–Si8": 2.75, "Si8–H9": 1.73, "Si8–H10": 1.49, "Si8–H11": 1.49}, "bader_charge_e": -0.46, "bader_charges_e": {"Si1": 1.76, "Si5": 0.71, "Si8": 1.59}, "work_function_eV": {"the_layer_alone": 5.27, "with_it": 4.89}, "wavenumbers_cm-1": "439i 77 94 116 151 191 205 284 302 355 424 431 446 485 508 538 571 622 642 678 686 891 912 1021 1156 1577 1581 1609 2092 2103 2115 2128 2142", "to_the_nearest_spectators_Å": ["H7–C(l) 2.81", "H9–C(l) 2.89", "H2–C(l) 4.13"], "structure_Å": "Si1 0.00 0.00 2.39; H2 0.38 -1.44 2.54; H3 -1.20 0.29 1.35; H4 -0.87 0.34 3.57; Si5 1.69 1.50 1.85; H6 2.57 2.09 2.90; H7 3.37 0.46 1.10; Si8 -0.32 3.37 1.89; H9 -1.82 3.96 1.27; H10 -1.00 2.55 2.95; H11 0.23 4.62 2.50; Mo(s) -0.70 0.42 -0.45; Mo(s) 2.53 0.76 -0.46; Si(s) 0.92 2.74 -0.05; Mo(s) -1.49 3.61 -0.46; C(l) 3.29 -2.31 1.56; C(l) -4.63 3.33 1.57; C(l) -1.67 -4.90 1.61"}}, "doubts": ["Some of these results are doubtful; see the notes after them."], "notes_on_the_results": {"doubts": ["On PET-MAD 6 of 56 starts of Si3H8* broke up, so it may split where it reaches the slab, as most of those starts put it in a ready hole in the layer. Its state is only the lowest that stayed whole.", "On PET-MAD 9 of 48 starts of Si3H8* on the clean face broke up, so it may split as it lands. Its state is only the lowest that stayed whole."]}, "run_times": ["a search for a fragment's layers with the learned potential PET-MAD (112 atoms): 2,717 s on 16 vCPUs (AMD EPYC).", "anneals by molecular dynamics, and relaxations with a learned potential, and not DFT (80 atoms): 145 s on one shared H100.", "relaxations with a learned potential, and not DFT (80 atoms): 2 s on one shared H100.", "rev-vdW-DF2 relaxation of a slab in our DFT code, 5 runs (80 atoms): 59 to 157 s each on 16 vCPUs (AMD EPYC, Intel Xeon).", "rev-vdW-DF2 single point on a slab in our DFT code, with a search for lower electronic states, 4 runs (80 to 91 atoms): 67 to 487 s each on 16 vCPUs (AMD EPYC, Intel Xeon).", "a search for a fragment's poses with the learned potential PET-MAD (83 atoms): 602 s on 16 vCPUs (AMD EPYC).", "a search for a step's saddles with the learned potential PET-MAD, 2 runs (83 to 91 atoms): 967 to 1,526 s each on 16 vCPUs (AMD EPYC).", "a search for a fragment's poses among spectators with the learned potential PET-MAD (91 atoms): 697 s on 16 vCPUs (Intel Xeon).", "rev-vdW-DF2 search for a saddle and its ends in our DFT code, with the learned potential PET-MAD choosing the steps (91 atoms): 581 s on 16 vCPUs (AMD EPYC).", "r²SCAN+rVV10 single point on a slab in our DFT code, with a search for lower electronic states, 2 runs (80 to 91 atoms): 138 to 154 s each on 16 vCPUs (AMD EPYC).", "optB88-vdW single point on a slab in our DFT code, with a search for lower electronic states, 2 runs (80 to 91 atoms): 58 to 85 s each on 16 vCPUs (AMD EPYC, Intel Xeon).", "RPBE single point on a slab in our DFT code, with a search for lower electronic states, 2 runs (80 to 91 atoms): 67 to 81 s each on 16 vCPUs (Intel Xeon).", "rev-vdW-DF2 force constants of an adsorbate by finite differences in our DFT code, 2 runs (91 atoms): 387 to 654 s each on 16 vCPUs (AMD EPYC, Intel Xeon)."]}